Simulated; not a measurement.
{"formula": "CaY2", "space_group": "Cmcm", "property": "plasma frequency and Fermi velocity", "method": {"name": "r²SCAN", "program": "The DFT code and BoltzTraP2 26.3.1", "known_error": "In our tests on 28 metals, its plasma frequencies missed the measured ones by 13% in the median and were mostly too high, most of all in the magnets Fe and FeSn, at 1.7 and 2.6 times the measured."}, "notes": ["BoltzTraP2 interpolated the bands from 429 irreducible k-points. The sums over the Fermi surface are at 300 K, without spin–orbit coupling. The plasma frequency is Drude's, unscreened. All electrons are taken to have one mean free path λ, which isn't calculated. Correlations that make electrons heavier are left out.", "These are the figures of the magnetic order that is given, and can change much with that order.", "The remaining notes are on the crystal's structure and ground state.", "r²SCAN can give a metal moments that are too large, or that the real one lacks, and can choose the wrong order."], "caution": "The crystal's structure or ground state is in some doubt; see the notes after the results.", "values": {"plasma_frequency_eV": 2.05, "rms_fermi_velocity_1e5_m_per_s": 2.86, "resistivity_times_mean_free_path_1e-16_ohm_m2": 36.1, "lowest_plasma_frequency_eV": 1.33, "highest_plasma_frequency_eV": 2.84, "resistivity_times_mean_free_path_along_best_axis_1e-16_ohm_m2": 20.2, "resistivity_times_mean_free_path_along_worst_axis_1e-16_ohm_m2": 76.6, "spin_polarisation_of_current_percent": -18}, "structure": {"cell": {"a": 3.687, "b": 19.538, "c": 6.003}, "sites": [["Ca", "4c", 0, 0.057, 0.25], ["Y", "4c", 0, 0.3803, 0.25], ["Y", "4c", 0, 0.7243, 0.25]], "relaxed_in": "r²SCAN", "starting_structure": "a calculated one from the Alexandria database"}, "ground_state": {"method": "r²SCAN", "program": "dft", "energy_above_hull_meV_per_atom": 65, "magnetic_order": "ferromagnetic", "kind_of_order_is_decided_in_this_method": false}, "notes_on_the_results": {"notes": ["The plasma frequency is 2.84 eV along c, 1.66 along a and 1.33 along b, with a root mean square of 2.05.", "The resistivity times λ is 20.2 × 10⁻¹⁶ Ω m² along c, 48.8 along a and 76.6 along b, with a harmonic mean of 36.1.", "The mean plasma frequency is 1.31 eV for the majority spin and 1.57 eV for the minority spin, which add in squares. In these sums the two spins have 0.34 and 0.37 states per eV and atom, with root-mean-square velocities of 2.65 and 3.04 × 10⁵ m/s. With one relaxation time, the current's spin polarisation is 18%, in favour of the minority spin.", "The remaining notes are on the crystal's structure and ground state.", "Another structure of this formula, one built by analogy in space group C2/m, lies 12 meV per atom below the crystal.", "The magnetic order is undecided, since the lowest states are too close to rank with confidence."]}, "run_times": {"this_property": ["r²SCAN single point with band energies, 5 runs (6 atoms, 640 k-points, spin-polarised): from 31 s (bands at 186 k-points) to 96 s (bands at 80 k-points) on 16 vCPUs (Intel Xeon), summing to 5.5 min.", "BoltzTraP2, band interpolation and Boltzmann transport, 3 runs (6 atoms, 13 bands): from 5 s (186 irreducible k-points) to 6 s (80 irreducible k-points) on 4 vCPUs (Intel Xeon), summing to 16 s.", "Together these used 89 vCPU-minutes."]}}